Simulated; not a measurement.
{"formula": "In2NbCl4F2", "space_group": "C2/m", "property": "effective masses", "method": {"name": "r²SCAN+rVV10 without spin–orbit coupling or phonons, as the bare bands' conductivity masses, averaged over each edge's carriers at 300 K", "program": "The DFT code and BoltzTraP2 26.3.1"}, "notes": ["A carrier's mass is the harmonic mean over directions.", "The distance to the next band is the least at one k-point, among the states within 0.1 eV of the edge.", "The masses are averaged over magnetic domains.", "Spin–orbit coupling on its heavy atoms can change the masses markedly.", "The moments are held in their order, which a real crystal may have lost at 300 K. Another order, even of nearly the same energy, can halve or double a heavy mass.", "Values are capped at 50 mₑ. A heavier mass is only rough, and the interpolation's noise can make it far too light.", "The remaining notes are on the crystal's structure and ground state.", "Without a U, the gap in r²SCAN+rVV10 of a compound with moments on an open d shell can be several times too narrow.", "r²SCAN+rVV10 can choose the wrong magnetic order, or give one to a crystal that really has none."], "caution": "Some of these results are doubtful; see the notes after them.", "structure": {"cell": {"a": 10.925, "b": 7.137, "c": 5.439, "beta": 98.75}, "sites": [["In", "4i", 0.3296, 0, 0.7045], ["Nb", "2a", 0, 0, 0], ["Cl", "8j", 0.106, 0.2457, 0.7967], ["F", "4i", 0.1336, 0, 0.2694]], "relaxed_in": "r²SCAN+rVV10", "starting_structure": "a calculated one from the Alexandria database"}, "values": {"electron_mass_mₑ": 20, "electron_masses_by_direction_mₑ": {"along a": 12, "along b": 21, "normal to the ab plane": "over 50"}, "electron_density_of_states_mass_mₑ": 15, "effective_density_of_conduction_states_at_300_K_per_cm3": 1.5e+21, "distance_to_the_next_conduction_band_of_its_spin_eV": 0.0, "hole_mass_mₑ": 2.9, "hole_masses_by_direction_mₑ": {"at 4° from a": 1.6, "along b": 3.0, "at 4° from the normal to the ab plane": 14}, "hole_density_of_states_mass_mₑ": 4.7, "effective_density_of_valence_states_at_300_K_per_cm3": 2.5e+20, "distance_to_the_next_valence_band_of_its_spin_eV": 1.31}, "ground_state": {"method": "r²SCAN+rVV10", "program": "dft", "energy_above_hull_meV_per_atom": 22, "magnetic_order": "antiferromagnetic"}, "notes_on_the_results": {"notes": ["Electrons: 11.6 mₑ along a, 20.8 along b and 69 normal to the ab plane, with a harmonic mean of 20.2. Their density-of-states mass, with all bands and valleys, is 15.0 mₑ. At the edge's own wavevector, the next band of its spin lies 0.09 eV higher. Among the states within 0.1 eV of the edge, that vertical distance falls to zero.", "The gap of these bands, 1.14 eV, is well under HSE06's, 2.22, so their edges may be other states than the real ones, or have other shapes.", "The magnetic cell is twice as large as the crystal's primitive cell. That folds the bands, so the next band can be the same one, brought from another wavevector."], "on_the_method": {"known_error": "We have no test on magnets or on bands as narrow as its electrons', whose masses depend strongly on the functional, and whose real carriers often hop as small polarons."}}, "run_times": {"this_property": ["r²SCAN+rVV10 single point with band energies, 6 runs (18 atoms, 96 k-points, spin-polarised): from 19 s (bands at 1 k-point) to 1.7 min (bands at 320 k-points) on 16 vCPUs (Intel Xeon), summing to 7.0 min.", "BoltzTraP2, band interpolation and Boltzmann transport (18 atoms, 12 bands, 567 irreducible k-points): 8 s on 4 vCPUs (Intel Xeon).", "Together these used 1.9 vCPU-hours."]}}